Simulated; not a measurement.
{"formula": "VMoS4", "space_group": "P-6m2", "property": "orbital make-up of the electronic states", "method": {"name": "r²SCAN+rVV10, with Löwdin's projections of the states", "program": "our DFT code", "known_error": "In our tests on 61 crystals, our DFT code and VASP agreed within 0.05 eV on a centre and 1 point on a share nine times in ten, but another choice of orbitals often changes a share by 10 to 60% of itself, and typically moves a centre by 0.1 eV, or by 0.3 for an early metal's d and 0.7 for a metal's p."}, "notes": ["Our DFT code projects the states on free atoms' orbitals, made orthogonal by Löwdin's method, and our own script averages over energy, so counts and shares are approximate.", "A shell's centre is the mean energy of the middle 80% of its filled states, over all its element's atoms, and its marks are the means around their 10% and 90% points. Its count includes its share of the bonds, so a formally empty shell has one too.", "Energies are from the Fermi level, and states are counted down to −17 eV. A shell may have gaps between its marks, so its centre is a mean and needn't be a level. Weight in a distant band can pull a mark far out, and the centre too.", "Densities of states are of both spins, and are converged to about 5%, except beside narrow peaks and in dips. Those at the Fermi level are averaged over about 0.1 eV, so beside a steep edge they take in its tail.", "The rest of the states lies in shells that aren't named, such as most elements' outer s, or in no orbital, as between the atoms. Most metals' empty p shells aren't projected on, so their neighbours' counts and shares take in part of that weight.", "The remaining notes are on the crystal's structure and ground state.", "r²SCAN+rVV10 can give a metal moments that are too large, or that the real one lacks, and can choose the wrong order."], "caution": "The crystal's structure or ground state is in some doubt; see the notes after the results.", "structure": {"cell": {"a": 3.174, "c": 12.288}, "sites": [["V", "1a", 0, 0, 0], ["Mo", "1d", "1/3", "2/3", 0.5], ["S", "2g", 0, 0, 0.3735], ["S", "2h", "1/3", "2/3", 0.1204]], "relaxed_in": "r²SCAN+rVV10", "starting_structure": "a calculated one from the Open Quantum Materials Database"}, "values": {"filled_shells": {"V 3d": {"electrons_per_atom": 3.8, "centre_eV": -2.86, "lower_mark_eV": -7.0, "upper_mark_eV": -1.0}, "Mo 4d": {"electrons_per_atom": 5.1, "centre_eV": -3.48, "lower_mark_eV": null, "upper_mark_eV": -1.0}, "S 3p": {"electrons_per_atom": 4.3, "centre_eV": -3.58, "lower_mark_eV": -5.9, "upper_mark_eV": -1.5}}, "states_at_the_fermi_level_per_eV_per_atom": 0.12, "mean_states_per_eV_per_atom_in_ranges_from_the_fermi_level": {"−1.5 to 0 eV": 0.41, "−0.3 to 0 eV": 0.056, "0 to 0.3 eV": 0.3, "0 to 1.5 eV": 0.3}, "shares_at_the_fermi_level_percent": {"V 3d": 67, "S 3p": 18, "Mo 4d": 7, "the rest": 8}, "states_at_the_fermi_level_per_eV_per_atom_of_its_element": {"V 3d": 0.47, "Mo 4d": 0.047, "S 3p": 0.032}}, "ground_state": {"method": "r²SCAN+rVV10", "program": "our DFT code", "energy_above_hull_meV_per_atom": 7, "magnetic_order": "ferromagnetic", "kind_of_order_is_decided_in_this_method": false}, "notes_on_the_results": {"notes": ["Part of Mo 4d lies far down, among the s bands, which pull its lower mark down to −8.7 eV, so that isn't given as a value.", "Within 1.5 eV of the Fermi level the density of states, per eV and atom and averaged over about 0.1 eV, is highest (0.92) at −1.15 eV. Within 1.5 eV of the Fermi level it is lowest (0.052) at −0.15 eV.", "The remaining notes are on the crystal's structure and ground state.", "The magnetic order is undecided, since the lowest states are too close to rank with confidence.", "The ground state's bands, in r²SCAN+rVV10, touch or overlap only slightly, and that functional can close a real gap."]}, "run_times": {"this_property": ["Our DFT code, r²SCAN+rVV10 single point with density of states (6 atoms, 507 k-points, 3,456-point k-mesh for the density of states, spin-polarised): 21 s on 16 vCPUs (AMD EPYC)."]}}